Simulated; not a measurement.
{"formula": "Cs2MnO4", "space_group": "Pnma", "property": "refractive index and optical absorption", "method": {"name": "r²SCAN+U by independent particles, moved to HSE06's gap, without excitons, local fields, phonons or spin–orbit coupling", "program": "dft", "known_error": "We have no test on magnets, and in our tests on 54 other crystals with direct gaps over 1.2 eV, it missed the refractive index measured below the gap by 3% on average."}, "notes": ["HSE06 can hold up moments and open a false gap in a compound that is really a metal, as many with one d electron or a mixed valence are.", "The onsets share the error of HSE06's gap. In our tests on 44 magnetic insulators of 3d metals, HSE06 missed the measured gap, mostly an edge of absorption, by 0.7 eV on average, and was usually too wide.", "The remaining notes are on the crystal's structure and ground state.", "In our tests on oxides, the gap in r²SCAN with a U missed measured ones by 0.5 eV on average, and was about as often too wide as too narrow.", "r²SCAN+U can choose the wrong magnetic order, or give one to a crystal that really has none."], "caution": "Some of these results are doubtful; see the notes after them.", "values": {"refractive_index_at_long_wavelengths": 1.85, "electronic_permittivity": 3.41, "refractive_index_at_589_nm": 1.98, "refractive_index_at_589_nm_by_polarisation": {"along a": 1.97, "along b": 2.04, "along c": 1.94}, "birefringence_at_long_wavelengths": 0.034, "birefringence_at_589_nm": 0.104, "abbe_number": null, "onset_of_direct_absorption_at_1_per_μm_eV": 2.09, "onset_above_band_gap_eV": 0.12, "onset_of_direct_absorption_at_10_per_μm_eV": 3.77, "direct_absorption_at_589_nm_per_μm": 1.2, "efficiency_of_an_ideal_solar_cell_0.5_μm_thick_by_direct_absorption_percent": 8.0}, "structure": {"cell": {"a": 8.427, "b": 6.303, "c": 11.138}, "sites": [["Cs", "4c", 0.0145, 0.25, 0.1938], ["Cs", "4c", 0.3325, 0.25, 0.9099], ["Mn", "4c", 0.2642, 0.25, 0.5807], ["O", "4c", 0.2079, 0.25, 0.4392], ["O", "4c", 0.4583, 0.25, 0.5855], ["O", "8d", 0.1929, 0.0386, 0.6478]], "relaxed_in": "r²SCAN+U (U = 1.7 eV on Mn)", "starting_structure": "a measured one from the Crystallography Open Database"}, "ground_state": {"method": "r²SCAN+U", "program": "dft", "energy_above_hull_meV_per_atom": 0, "magnetic_order": "ferromagnetic", "kind_of_order_is_decided_in_this_method": false}, "notes_on_the_results": {"notes": ["Every transition is moved up by 1.54 eV, which makes the least direct gap 1.97 eV, as in HSE06. That is also its band gap.", "The transition across r²SCAN+U's least direct gap, at Γ, is forbidden or nearly so: its Kane energy 2|p|²/m is under 0.01 eV. No transition at that point up to 3.0 eV higher has a mean Kane energy of 1 eV.", "Some polarisation reaches 1 per μm at 2.06 eV, and at 2.16 eV all of them do, a spread of 0.10 eV. By axis, it is first reached at 2.15 eV along a, 2.06 eV along b and 2.16 eV along c.", "Up to 9 eV, the mean ε₂, smoothed, has 7 peaks, of which the lowest in energy and the most prominent are 0.36 at 2.2 eV, 3.0 at 4.0 eV, 2.9 at 5.9 eV and 5.0 at 7.8 eV.", "Light of 589 nm lies above the direct gap, so the index there is the real part of a complex one, which we haven't tested and which can change fast with the wavelength. The mean index doesn't rise from 656 nm to 486, where it is 1.92 and 1.90, so it has no Abbe number.", "Sunlight (AM1.5G) offers 15.2 mA/cm² above the band gap of 1.97 eV, of which a film 500 nm thick on a mirror, with no reflection at its front, absorbs 5.3. With only the radiative loss of a perfect absorber with that gap, a film's efficiency would be 8.0%. That is as uncertain as the absorption near the edge.", "The shift exceeds the gap that it corrects, so the strength of the absorption near the edge is uncertain. Where that absorption is strong, the index is uncertain too, even at long wavelengths. In a magnet one shift for all transitions is crude, and those within an ion's own shell, which colour many such crystals, are missing.", "The remaining notes are on the crystal's structure and ground state.", "The magnetic order is undecided, since the lowest states are too close to rank with confidence.", "The gap depends on the order: in r²SCAN+U and on the same k-points, another state, with opposed spins and no net moment, has a gap that is 0.20 eV wider."]}, "run_times": {"this_property": ["HSE06 single point (28 atoms, 18 k-points, spin-polarised): 3.6 min on 32 vCPUs (Intel Xeon).", "r²SCAN+U single point with independent-particle optics, 2 runs (28 atoms, 96 k-points, spin-polarised): 65 s (1 k-point for the optics, 54 empty bands) and 34 min (132 empty bands) on 16 vCPUs (AMD EPYC).", "Together these used 11 vCPU-hours."]}}